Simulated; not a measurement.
{"property": "capture of carriers at a defect's level", "host": "monoclinic HfO₂", "formula": "HfO2", "space_group": "P2_1/c", "defect": "N on a site of O next to Ta on a site of Hf", "symbol": "N_O–Ta_Hf", "level": "(+1/0)", "lies_on": "site 1 of O's 2 kinds (4 Hf at a mean 2.20 Å in the crystal)", "series": ["Capture at the levels of N_O–Ta_Hf in monoclinic HfO₂", "Capture at the (+1/0) level of N_O in monoclinic HfO₂, alone and with a neighbouring defect", "Capture at the (+1/0) level of Ta_Hf in monoclinic HfO₂, alone and with a neighbouring defect"], "method": "Every value is calculated by DFT, and not measured, in our plane-wave PAW DFT code. Each is under its method's name: the screened hybrid HSE06; DD-r²SCAN, which is r²SCAN with a share of 1/ε∞ = 0.22 of unscreened exact exchange; the middle-range hybrid HISS; or plain r²SCAN, whose gap is too narrow. The cell has 144 sites, on r²SCAN's lattice, with one mean-value k-point and smooth cutoffs centred on 510 eV (HSE06 and HISS) and 540 eV (DD-r²SCAN and r²SCAN). Each charge's start came from a search of many sites, shapes and spins in r²SCAN and HSE06, on an earlier build. HSE06 relaxed those starts. To find two states that a downhill path joins, one charge's structure is then given the other charge and relaxed. Each method relaxed both states at those spins, and followed each along the line through the minima, with closed shells kept unpolarised. Lower electronic states were searched for at both minima's structures, and not at the other points. The points take a looser SCF tolerance than the default, which moved a test's energy by under 0.2 meV. Where the carrier leaves its orbital on the defect, the difference of the two curves is extended as a straight line. Levels have Kumagai and Oba's correction (Phys. Rev. B 89, 195205), and count from that method's own band edges. The ions beyond the cell are added, as a second vibration that a point charge displaces, to the relaxation energies, Huang–Rhys factors, light, barriers and cross-sections. Cross-sections follow Alkauskas, Yan and Van de Walle (Phys. Rev. B 90, 075202), on each method's anharmonic curves. All take HSE06's electron–phonon coupling with the bands within 26 meV of the edge, uncorrected for the cell's charge, and a point charge's Sommerfeld factor at HSE06's harmonic mean mass. That analysis is by our own code. There is no spin–orbit coupling, dispersion term, vibrational entropy or narrowing of the gap by vibrations.", "lab_check": {"result": "This kind missed most of the marks that were set before it was compared with measurements. Only its levels passed. The figures are HSE06's, mostly for Si, Ge and GaN, and no gate oxide or silicon nitride was checked.", "levels": "Passed in HSE06 and DD-r²SCAN, and missed in the other two. 55 of 57 were found, and missed by 0.13 eV on average (10% of the gap), and by up to 0.67. DD-r²SCAN's missed by 0.13, HISS's by 0.18 and r²SCAN's by 0.28. Differences within a host missed by 0.14 eV, which is 90% of their mean size, though those over 0.2 eV had the right sign in 93% of pairs. The only three in oxides (Ga₂O₃ and ZnO) were all about 0.4 eV too shallow (34 to 71% of their depth). HSE06's gaps of GaN and AlN are 8% too narrow, and the other hybrids' 5 to 16% too wide. Oxides' gaps may be further off.", "relaxation_energies": "Missed. 20 were too large by 0.17 eV on average (53% of the measured mean), as an offset and not a factor, and the other hybrids' were larger still. In GaN about 0.07 eV of that comes from how the measured ones are defined. Changes within a host were good to 28%, and those over 0.1 eV had the right sign in 96% of pairs. Ten phonon energies were 37% too low, largely as they leave out the ions beyond the cell.", "light": "Missed. All 16 energies were too low, by 0.45 eV on average (17%; DD-r²SCAN's missed by 12% and HISS's by 11%) and by up to 1.3 in ZnO, though changes over 0.2 eV within a host all had the right sign. Ten widths in GaN were within 11% on average, but their order was unreliable.", "cross_sections": "Missed badly. 30 of 44 got a value. The 16 that release under three times their relaxation energy were off by a median factor of 10, and by up to 10⁵. The other 14 were off by a median factor of about 6,000, and by up to 10¹⁰ or more, nearly all too low, as were all 7 at attractive centres.", "barriers": "Missed. The cross-sections' own had a value for only 11, which missed by 0.02 eV on average, or as much as their size. Of the 16 classical barriers on the curves, 8 were under 0.1 eV, and the rest were 0.12 to 2.3 eV. So a high barrier or a small cross-section here doesn't show that the real capture is slow."}, "known_error": "A random sample, of 69 levels of 25 defects, was repeated in HSE06 in a cell about twice as large, at one k-point. In gaps over 2 eV the levels moved by 0.3% of the gap on average, the relaxation energies by 1.5% of their mean and the barriers by 5% of theirs. In narrower gaps those were 1.3%, 7% and 27%, the last mostly in a few cases. Cross-sections typically moved under twofold, but at worst by over 10⁵ (in Ge). By the later, fuller set of those repeats, about one in nine distances between the minima, and one in seven Huang–Rhys factors, moved by 10% or more. Searching 26 crossings in all coordinates changed their barriers by about 20% of their mean, and lowered 5 by over 0.1 eV. In a small cell, VASP's HSE06 repeated 172 sums of the two relaxation energies to 0.3% of their mean in the wider gaps, and to 0.5% in the narrower. In one more it ended in another electronic state, and was 55% higher. A barrier that rests on an extended curve is rough. Searching 61 defects again, with three times the random moves, found a lower state at 7 of their 183 stable charges (4%).", "definitions": "Q is the mass-weighted distance along the straight line from the higher charge's minimum (x = 0) to the lower's (x = 1). A charge's relaxation energy is its energy at the other's structure above its own minimum. Its phonon energy is from the cell's curvature along Q about that minimum, and its Huang–Rhys factor counts the phonons in its relaxation. A barrier on the curves is the least classical energy at which the two states meet, with the carrier at its band's edge. Tunnelling or a crossing off the line can make a real activation energy far lower, and a repulsive centre's field adds to it. Marcus's is (released − λ)²/4λ, for the mean relaxation energy λ, where the two are within twofold. A capture is inverted if it releases more than the final charge's relaxation energy. Light's energies are vertical ones, between the level and that band's edge. They're given where they lie in the gap and both charges keep the carrier on the defect, and don't show that it glows. A width is at half height, for a Gaussian. It takes one vibration along the line for all those in the cell, and so is narrower than they would give wherever soft and stiff ones both take part. A cross-section is for direct capture by many phonons alone, into one final structure, and is the coefficient over √(3kT/m), with the density-of-states mass. It leaves out capture through excited or hydrogen-like states, other vibrations, Auger capture and light, so a real one can be far larger. The carrier is taken to be in its band, though many oxides trap holes by themselves. A host's atom between the sites, with an empty site beside it, has sometimes just swung aside by about 1 Å, with its bonds whole. A small v is a vacancy.", "notes_with_values_in_HSE06_unless_they_name_another_method": ["In this host HSE06 traps a hole with no defect, about 0.11 eV from its band's edge. So a defect binds one only by as much as its level is deeper than that.", "Some of these results are doubtful; see the notes after them."], "band_gap_eV": {"HSE06": 5.72, "DD-r²SCAN": 6.58, "HISS": 6.58, "r²SCAN": 4.59}, "level_above_valence_band_eV": {"HSE06": 1.21, "DD-r²SCAN": 1.73, "HISS": 1.82, "r²SCAN": 0.54}, "distance_between_the_minima_u½Å": {"HSE06": 3.18, "DD-r²SCAN": 3.25, "HISS": 3.31, "r²SCAN": 2.98}, "longest_move_of_an_atom_Å": {"HSE06": 0.15, "DD-r²SCAN": 0.16, "HISS": 0.16, "r²SCAN": 0.14}, "part_of_each_relaxation_energy_from_ions_beyond_the_cell_eV": 0.28, "states": [{"charge": 1, "net_spin_μB": 1, "structure_in_HSE06": "One N lies on a 4-fold site of O, with 1 Ta at 2.04 Å, 3 Hf at 2.24 to 2.50 Å and 7 O at 2.48 to 2.82 Å. One Ta lies on a 7-fold site of Hf, with 6 O at 1.93 to 2.24 Å and 1 N at 2.04 Å. Those two atoms are 2.04 Å apart.", "relaxation_is_a_rough_one_from_an_extended_curve_in": "r²SCAN", "relaxation_energy_eV": {"HSE06": 1.14, "DD-r²SCAN": 1.22, "HISS": 1.31, "r²SCAN": 0.96}, "phonon_energy_meV": {"HSE06": 27, "DD-r²SCAN": 27, "HISS": 28, "r²SCAN": 26}, "Huang_Rhys_factor": {"HSE06": 36.0, "DD-r²SCAN": 38.0, "HISS": 41.0, "r²SCAN": 30.0}}, {"charge": 0, "net_spin_μB": 0, "structure_in_HSE06": "One N lies on a 4-fold site of O, with 1 Ta at 1.97 Å, 3 Hf at 2.17 to 2.25 Å and 5 O at 2.55 to 2.81 Å. One Ta lies on a 7-fold site of Hf, with 1 N at 1.97 Å and 6 O at 1.98 to 2.22 Å. Those two atoms are 1.97 Å apart.", "relaxation_energy_eV": {"HSE06": 1.3, "DD-r²SCAN": 1.36, "HISS": 1.43, "r²SCAN": 1.17}, "phonon_energy_meV": {"HSE06": 31, "DD-r²SCAN": 31, "HISS": 31, "r²SCAN": 30}, "Huang_Rhys_factor": {"HSE06": 37.0, "DD-r²SCAN": 38.0, "HISS": 40.0, "r²SCAN": 33.0}}], "electron_capture": {"reaction": "N_O–Ta_Hf(+1) + e⁻ → N_O–Ta_Hf(0)", "centre": "attractive", "energy_released_eV": {"HSE06": 4.51, "DD-r²SCAN": 4.85, "HISS": 4.76, "r²SCAN": 4.05}, "Marcus's_barrier_eV": {"HSE06": 2.23, "DD-r²SCAN": 2.46, "HISS": 2.09, "r²SCAN": 2.09}, "emitted_light_eV": {"HSE06": 3.21, "DD-r²SCAN": 3.49, "HISS": 3.33, "r²SCAN": 2.88}, "its_width_at_0_K_eV": {"HSE06": 0.54, "DD-r²SCAN": 0.55, "HISS": 0.56, "r²SCAN": 0.52}, "absorbed_light_that_frees_the_carrier_eV": {"HSE06": 5.65, "DD-r²SCAN": 6.08, "HISS": 6.07}, "doubts_on_the_cross_section": "In HSE06 the capture releases over three times its relaxation energy, where one vibration gives far too little, and other routes usually take over. An attractive centre often captures much faster through its hydrogen-like states.", "direct_multiphonon_cross_section_at_300_K_cm²": {"HSE06": "under 1e-24", "DD-r²SCAN": "under 1e-24", "HISS": "under 1e-24", "r²SCAN": "under 1e-24"}, "in_HSE06": {"coupling_eV_per_u½Å": 0.021, "coupling_taken_at": "N_O–Ta_Hf(0)", "Sommerfeld_factor_at_300_K": 10.0}}, "hole_capture": {"reaction": "N_O–Ta_Hf(0) + h⁺ → N_O–Ta_Hf(+1)", "centre": "neutral", "energy_released_eV": {"HSE06": 1.21, "DD-r²SCAN": 1.73, "HISS": 1.82, "r²SCAN": 0.54}, "barrier_rests_on_an_extended_curve_in": "HSE06 and r²SCAN", "barrier_on_the_curves_eV": {"HSE06": 0.0, "DD-r²SCAN": 0.07, "HISS": 0.06, "r²SCAN": 0.06}, "Marcus's_barrier_eV": {"HSE06": 0.0, "DD-r²SCAN": 0.04, "HISS": 0.04, "r²SCAN": 0.07}, "emitted_light_eV": {"HSE06": 0.07, "DD-r²SCAN": 0.5, "HISS": 0.51}, "absorbed_light_that_frees_the_carrier_eV": {"HSE06": 2.51, "DD-r²SCAN": 3.09, "HISS": 3.25, "r²SCAN": 1.7}, "doubts_on_the_cross_section": "The coupling along the line is very weak, as it is where symmetry forbids it, so other vibrations, or a band just past the edge, may carry the capture.", "direct_multiphonon_cross_section_at_300_K_cm²": {"HSE06": 5.8e-18, "DD-r²SCAN": 1.2e-18, "HISS": 1.3e-18, "r²SCAN": 7.1e-19}, "its_range_among_the_hybrids_in_decades": 0.7, "in_HSE06": {"coupling_eV_per_u½Å": 0.0004, "coupling_taken_at": "N_O–Ta_Hf(+1)", "Sommerfeld_factor_at_300_K": 1.0, "coefficient_at_300_K_cm³_per_s": 3.8e-11, "cross_section_cm²": {"150 K": 9.1e-18, "450 K": 4.2e-18}, "its_activation_energy_near_300_K_eV": -0.02}}, "agreement_between_methods": {"the_level_lies": {"in the gap's lower half": "HSE06, DD-r²SCAN, HISS and r²SCAN"}, "the_lower_barrier_on_the_curves_is": {"the hole's": "HSE06, DD-r²SCAN, HISS and r²SCAN"}, "the_electron's_capture_is": {"inverted": "HSE06, DD-r²SCAN, HISS and r²SCAN"}, "the_hole's_capture_is": {"inverted": "HSE06, DD-r²SCAN and HISS", "not inverted": "r²SCAN"}, "range_of_λ_among_the_hybrids_as_percent_of_its_mean": 12}, "atoms_in_HSE06": {"orbital_that_takes_the_carrier": "By Löwdin's projections at x = 0.5 and one k-point, which can make like atoms differ, it has 59% on N1 (mostly p), 7% on O5 (mostly p) and 6% on Hf3 (mostly d), and 2% on the half of the atoms that is furthest from the defect.", "bonds_and_near_distances_that_change_most_Å_from_+1_to_0": ["Hf3–N1 2.501 → 2.232", "Hf4–O5 2.335 → 2.208", "O3–Ta1 2.064 → 2.162", "Hf1–N1 2.239 → 2.170", "Hf3–O9 2.009 → 2.078", "N1–Ta1 2.038 → 1.969"], "columns": "atom | place at x = 0, in Å from the defect's middle | move to x = 1, in Å | moments at x = 0 and 1, in μB | Bader charges likewise", "nearest_atoms": ["N1 | -0.26 -0.74 -0.65 | -0.11 0.05 -0.10 | 0.67 0.00 | -1.29 -1.72", "Ta1 | 0.26 0.74 0.65 | -0.05 -0.08 -0.09 | 0.01 0.00 | 3.04 3.02", "O1 | 1.38 2.15 -0.06 | 0.00 -0.04 -0.03 | 0.00 0.00 | -1.31 -1.33", "O2 | 1.90 -0.35 0.90 | -0.01 -0.01 -0.01 | 0.02 0.00 | -1.32 -1.33", "O3 | 0.96 1.33 2.50 | -0.01 -0.01 -0.02 | 0.00 0.00 | -1.34 -1.35", "O4 | -1.27 1.79 1.55 | -0.01 -0.03 -0.02 | 0.00 0.00 | -1.38 -1.38", "O5 | -0.85 1.64 -0.99 | -0.04 0.15 -0.02 | 0.07 0.00 | -1.36 -1.39", "Hf1 | -1.99 -1.89 0.21 | 0.04 0.03 -0.03 | 0.02 0.00 | 2.75 2.73", "O6 | -0.81 -0.82 1.84 | -0.01 0.01 -0.01 | 0.03 0.00 | -1.39 -1.39", "Hf3 | -1.60 0.28 -2.49 | 0.08 -0.03 0.09 | 0.05 0.00 | 2.76 2.74", "O7 | -2.68 -1.23 -1.69 | -0.05 -0.01 -0.01 | 0.02 0.00 | -1.36 -1.36", "O8 | -0.01 -0.85 -3.38 | 0.03 -0.01 -0.04 | 0.02 0.00 | -1.41 -1.41", "Hf4 | -2.00 3.29 0.18 | 0.02 0.00 -0.01 | 0.00 0.00 | 2.77 2.77", "O9 | -3.28 1.36 -2.73 | 0.01 -0.01 0.04 | 0.00 0.00 | -1.35 -1.36"]}, "curves_in_HSE06": {"columns": "x | Q in u½Å | the cell's energy in eV above its own minimum, of N_O–Ta_Hf(+1) | of N_O–Ta_Hf(0). Brackets mark a point that the curve leaves out, as one charge's electrons are changing their state there or before it, and a dash one that wasn't obtained.", "points": ["-1.76 | -5.59 | 2.600 | 6.728", "-1.29 | -4.09 | 1.399 | 4.782", "-0.84 | -2.67 | 0.598 | 3.198", "-0.40 | -1.28 | 0.139 | 1.926", "0.00 | 0.00 | 0.000 | 1.013", "0.25 | 0.79 | 0.054 | 0.584", "0.50 | 1.59 | 0.215 | 0.266", "0.75 | 2.38 | 0.483 | 0.068", "1.00 | 3.18 | 0.854 | 0.000", "1.36 | 4.32 | (1.380) | 0.153", "1.71 | 5.42 | – | 0.620", "2.04 | 6.49 | – | 1.424", "2.37 | 7.54 | – | 2.631"]}, "host_crystal": {"primitive_cell_Å": ["5.1136 0.0000 -0.0068", "0.0000 5.1816 0.0000", "-0.8647 0.0000 5.2237"], "supercell_matrix": [[-1, 2, -1], [1, 2, 1], [2, -1, -1]], "nearest_image_Å": 12.4, "means_over_directions_in_r²SCAN": {"optical_permittivity": 4.55, "static_permittivity": 17.6, "mean_longitudinal_optical_phonon_meV": 83}, "masses_of_one_band_and_valley_in_HSE06": {"electron": {"density_of_states": 1.6, "harmonic_mean": 1.3}, "hole": {"density_of_states": 3.1, "harmonic_mean": 2.7}}}, "notes_on_the_results": {"notes_with_values_in_HSE06_unless_they_name_another_method": ["This N_O–Ta_Hf(+1) lies 0.04 eV above the lowest that was found at that charge, which lies on site 2 of O's 2 kinds (3 Hf at a mean 2.08 Å in the crystal). The level between the two charges' lowest states, which needs a change of site, is at 1.25 eV from the valence band's edge.", "N_O–Ta_Hf(+1) is never the lowest charge (a negative U), by at least 0.17 eV: +3 and 0 are equal at 1.42 eV from the valence band's edge, though their lowest states and its own aren't all on one kind of site.", "When the lowest N_O–Ta_Hf(+1) was given an electron, it relaxed to a state 0.37 eV above the lowest N_O–Ta_Hf(0), which lies on site 1 of O's 2 kinds (4 Hf at a mean 2.20 Å in the crystal)."]}, "run_times": ["HSE06 relaxation and search for lower electronic states in our DFT code, 4 runs (144 atoms): 29 to 40 s each on one H100.", "HSE06 in our DFT code: both charges' relaxations, the points of both curves, and the searches for lower electronic states (144 atoms): 234 s on one H100.", "HSE06 relaxation of the perfect supercell, and band edges in the primitive cell, in our DFT code (144 atoms): 19 s on one H200.", "HSE06 electron–phonon couplings with the band edges in our DFT code (144 atoms): 166 s on one H100.", "DD-r²SCAN in our DFT code: both charges' relaxations, the points of both curves, and the searches for lower electronic states (144 atoms): 300 s on one H100.", "DD-r²SCAN relaxation of the perfect supercell, and band edges in the primitive cell, in our DFT code (144 atoms): 17 s on one H200.", "HISS in our DFT code: both charges' relaxations, the points of both curves, and the searches for lower electronic states (144 atoms): 311 s on one H100.", "HISS relaxation of the perfect supercell, and band edges in the primitive cell, in our DFT code (144 atoms): 49 s on one H200.", "r²SCAN in our DFT code: both charges' relaxations, the points of both curves, and the searches for lower electronic states (144 atoms): 1,342 s on 32 vCPUs (AMD EPYC 9755).", "r²SCAN relaxation of the perfect supercell, and band edges in the primitive cell, in our DFT code (144 atoms): 20 s on 32 vCPUs (AMD EPYC)."]}